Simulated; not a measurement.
{"film": "amorphous InGaZnO₄ (cooled at 3 K/ps)", "defect": "one added H", "series": "Added H atoms in amorphous InGaZnO₄ (cooled at 3 K/ps), from site to site", "method": "Plane-wave PAW DFT in our DFT code, at the one k-point (¼, ¼, ¼) and at the film's own fixed lattice. r²SCAN found the structures, with the middle of a smooth cutoff at 330 eV in the searches and then at 540 eV. HSE06, DD-PBE0 and HISS are single points at those structures, at 510 eV. DD-PBE0 has 1/ε∞ = 0.275 of exact exchange, by the film's calculated ε∞, and HISS is a double range-separated hybrid. An even number of electrons was relaxed without spin, and then tested for a lower magnetic state in r²SCAN, but in the hybrids only at saddles with a narrow gap. \"HSE06, relaxed\" is no single point, but has each structure converged again in HSE06. At each charge DFT relaxed starting structures about the site, and for a full shell that stayed there a learned potential proposed more. The lowest form at the site was taken, which needn't be the lowest in the cell. Where hops were searched, it then settled, step by step, into any lower minimum that it reaches with its electrons kept, either over less than 0.2 eV or, if that minimum is no hop away, by a way no higher than its lowest hop. Values are for the settled form unless they say otherwise. H was searched throughout one sphere, of radius 3.5 Å about an O, so its forms lie at different places. At +1 it's a hydroxyl. At −1 it was searched as H⁻ on metal, and separately as a hydroxyl beside two electrons that metals trap within 4.2 Å of the H, and a level takes the lower of those in each method unless it says otherwise. That second search mostly began by drawing two metals together as the O between them made way. It had no learned potential, hops or settling, so how fast its form arises is unknown, and charge 0 wasn't started from it. A formation energy has the Fermi level at the conduction edge, counts O from ½O₂ and H from ½H₂ at rest, and has Kumagai and Oba's correction for a charge's images. A level (q/q′) is the Fermi level at which those charges tie. Levels are counted from the same method's conduction edge in the perfect cell, with its atoms at rest, so a negative one is in the gap and a positive one in the band. That edge is at Γ, from a 2×2×2 mesh. Electrons that spread over more than a quarter of the atoms are the band's, and give no value. Atoms' shares and charges, lengths and harmonic wavenumbers are r²SCAN's. A free energy adds the ideal gas and three modes for each atom that comes or goes, and no other change in the film's vibrations or edges. To see whether the glass itself had relaxed, each full shell's form was undone, with any missing O put back in the best of up to 25 holes. A form one hop away wasn't, and may include such a gain. It's the end of one of the lowest few hops, and others may end lower. In, Ga and Zn count as bonded to O within 2.65, 2.35 and 2.5 Å, and to H within 2.45, 2.2 and 2.25. A bond to O is broken or made if it passes that by 0.15 Å on both sides. Coordinates are in Å from the O, the vacant site, the H or the middle of two H.", "film's_making": "The film is modelled by 8 cubic, periodic and stoichiometric cells of 168 atoms, with no surface and no hydrogen of their own. A learned potential cooled each from a melt, at 3 K/ps from 1,900 to 700 K, at no pressure. r²SCAN relaxed the cells to zero pressure, though a cube keeps a shear stress of about 1 GPa, and aged them: it put a vacancy (neutral, and +2) or a proton at each O, or a hydride beside each metal atom, relaxed, undid that and relaxed again, and kept any form that was over 0.04 eV lower with no O–O or metal–metal bond. A wider search can still find lower ones. A sputtered or ALD film isn't made so, and its structure may differ.", "known_errors": "At 34 sites r²SCAN's search was repeated with twice the effort and another seed. Of their 60 forms, 49 kept their energy within 0.05 eV. Seven came out lower, by up to 0.4 eV (about 30% of r²SCAN's gap), and four higher, by up to 0.75. Forms in five compositions were relaxed again in cells eight times as large, in r²SCAN at the lower cutoff and with no new search. Some bare vacancies then gave their electrons to the band, and fell by 0.4 to 1.5 eV (30% of r²SCAN's gap or more), so the small cell can hold forms that a film wouldn't. They were all three neutral ones whose filled level lay within 0.3 eV of the conduction edge, three of 13 from there to 0.7, and seven of nine at +1 within 0.6, but none of 13 deeper forms. With electrons kept at the defect, 39 levels moved by 0.05 eV (root mean square; 4% of that gap), and 81 formation energies by 0.06, but 20 others, in which more than five atoms move over 0.5 Å, by 0.18 (15%). At the same structures, 16 r²SCAN levels differed in VASP by 0.04 eV, and 40 formation energies by 0.07 (root mean squares; 3 and 5% of the gap). From each method's conduction edge, 29 levels lay on average 0.57 eV higher in r²SCAN than in the RPA with G₀W₀'s edge, and 0.40 higher in HSE06 (19 and 14% of G₀W₀'s gap). DD-PBE0's and HISS's differed from the RPA's by 2 and 5% of it (root mean squares), though their gaps are 17% wider. Those tests were made before the hydroxyl was searched at −1. With about twice the starts its energy stayed within 0.05 eV at 17 of 24 sites, fell at six, by up to 0.3 eV (about 25% of r²SCAN's gap), and rose at one, by 0.4. A site then also starts from the whole cell's other minima, which lowered about one in eight, by a median of 0.3 eV and up to 1.2. Others may be missed by as much. In cells eight times as large, 20 forms with two electrons trapped beside one H were relaxed again too. Five of the nine whose filled level lay over r²SCAN's conduction edge or within 0.3 eV of it gave them to the band, but none of 11 deeper ones. With their electrons kept, their levels moved by 0.05 eV (root mean square; 3% of r²SCAN's gap). With the hydroxyl, 13 r²SCAN levels differed in VASP by 0.02 eV (2% of the gap), and 11 lay on average 0.57 eV over the RPA's, HSE06's 0.36 over, DD-PBE0's 0.04 under and HISS's 0.06 over (19, 12, 1 and 2% of G₀W₀'s gap). The correction for images puts its whole charge at the H, which by a model of two point charges lowers its level by about 0.02 eV.", "lab_check": "We found no measured thermodynamic level or formation energy of this defect in an amorphous film, so those and their trends with composition are unchecked. r²SCAN and HSE06 make H a shallow donor in crystalline ZnO, In₂O₃ and β-Ga₂O₃, as H or muonium is observed to be, while DD-PBE0 and HISS put its (+1/−1) level 0.3 eV under β-Ga₂O₃'s conduction edge. In dense amorphous InGaZnO₄ each method makes the lowest H⁺ stabler than the lowest H⁻ up to the conduction edge, in all eight cells, and in HSE06 no neutral atom was stable at any of 58 sites, as measured carriers and muons imply. A hydroxyl beside two trapped electrons, which was searched after that check, is stabler than the cell's lowest H⁺ at the edge in one of them in DD-PBE0 and HISS, and in none in r²SCAN or HSE06. With no bar set, H⁻'s filled level there (at the 50 or so sites where it stood out from the valence band) was on average 27% shallower in HSE06 than a measured state that grows with H but may be OH's, and 3 to 6% deeper in HISS and DD-PBE0. Five of hydrogen's harmonic wavenumbers in crystalline ZnO and In₂O₃ were 5.3% from measured ones in r²SCAN (root mean square, with the stretches' anharmonicity taken out), which just misses our bar of 5%. HSE06's gap of amorphous InGaZnO₄ is 21% under measured ones, and DD-PBE0's and HISS's are 8 to 9% over.", "cell": {"atoms": "In24 Ga24 Zn24 O96", "side_Å": 12.9, "film's_density_g/cm³": 5.88}, "site": "cell 6, site 148, an O that was chosen at random, apart from its cell's others", "cell's_gap_eV": {"r²SCAN": 1.44, "HSE06": 2.57, "DD-PBE0": 3.51, "HISS": 3.5, "HSE06, relaxed": 2.64}, "calculated_static_permittivity_in_the_correction": 12.8, "charges": [{"charge": "+1", "starting_structures": "56, of which 14 went to another place or bonding", "hydrogen_is": "a hydroxyl", "hydrogen": [{"nearest_O_Å": 0.983, "next_O_Å": 1.95, "between_those_O_Å": 2.92, "nearest_O's_metals": "Ga at 1.84 Å (4 O), Zn at 2.02 Å (5 O)", "Bader_charge_e": 0.63}], "from_the_chosen_site_Å": 3.66, "film's_change": {"furthest_move": "Zn by 1.83 Å", "move_over_0.5_Å": "2 Zn, 1 O and 1 In", "bonds_broken": "2 Zn–O", "bonds_made": "3 Zn–O"}, "atoms_within_3.5_Å_xyz": "H 0.00 0.00 0.00; O 0.09 -0.93 0.30; O 0.07 1.93 -0.30; Ga 1.62 -1.79 -0.27; Zn -1.19 -1.31 1.82; O -1.04 0.88 2.26; In 0.56 2.16 1.79; Zn 1.91 2.14 -1.00; O 3.14 -0.80 0.30; Ga -1.45 2.92 -0.51; O 2.51 2.03 0.82; O 1.69 0.45 2.88; O -2.13 -2.15 -1.69", "H's_wavenumbers_cm⁻¹": [3380, 1145, 726], "formation_energy_eV": {"r²SCAN": -1.34, "HSE06": -1.21, "DD-PBE0": -0.84, "HISS": -0.93, "HSE06, relaxed": -1.17}, "of_which_the_images'_correction_in_r²SCAN_eV": 0.09, "to_add_for_a_free_energy_eV": {"for its H, against 0.05 bar of H₂": {"100 °C": 0.44}}}, {"charge": "0", "searched_without": "any start from the hydroxyl beside trapped electrons, which with one electron may be a form too, and the lowest", "starting_structures": "2, of which 2 gave electrons to the conduction band", "no_form": "r²SCAN found none here, and the hybrids weren't tried."}, {"charge": "−1", "searched_as": "H⁻ on metal", "starting_structures": "45, of which 10 went to another place or bonding and 4 gave electrons to the conduction band", "hydrogen_is": "H on metal", "hydrogen": [{"nearest_O_Å": 2.49, "its_metals": "In at 1.78 Å (4 O)", "Bader_charge_e": -0.39}], "from_the_chosen_site_Å": 3.14, "film's_change": {"furthest_move": "O by 0.93 Å", "move_over_0.5_Å": "3 O", "bonds_broken": "2 In–O and 1 Zn–O", "bonds_made": "1 In–O and 2 Zn–O"}, "atoms_within_3.5_Å_xyz": "H 0.00 0.00 0.00; In 1.36 -0.33 1.10; Zn -2.30 0.44 -0.81; O -2.22 0.13 1.11; O 1.21 -1.22 -1.82; O 1.83 1.77 0.91; O 0.05 -1.28 2.56; Ga -1.68 -1.42 1.93; O -1.54 -2.53 0.41; In -0.70 -2.26 -2.00; Ga 1.65 0.40 -2.60; O -2.00 -0.69 -2.33; O 1.98 -2.41 0.77; Ga 0.49 2.68 1.74; O -1.00 3.00 0.76; O 0.55 1.86 -2.71", "H's_wavenumbers_cm⁻¹": [1490, 719, 617], "highest_filled_Kohn–Sham_level_with_over_8%_on_H,_where_near_or_over_the_valence_edge_eV": {"r²SCAN": -0.97, "HSE06": -1.83, "DD-PBE0": -2.73, "HISS": -2.6, "HSE06, relaxed": -1.86}, "formation_energy_eV": {"r²SCAN": 1.59, "HSE06": 1.34, "DD-PBE0": 0.92, "HISS": 0.88, "HSE06, relaxed": 1.32}, "of_which_the_images'_correction_in_r²SCAN_eV": 0.1, "to_add_for_a_free_energy_eV": {"for its H, against 0.05 bar of H₂": {"100 °C": 0.29}}}, {"charge": "−1", "searched_as": "a hydroxyl beside two trapped electrons", "starting_structures": "96, of which 50 gave electrons to the conduction band, 10 went to another place or bonding and 4 trapped their charge elsewhere in the film", "hydrogen_is": "a hydroxyl", "hydrogen": [{"nearest_O_Å": 0.98, "next_O_Å": 2.13, "between_those_O_Å": 3.04, "nearest_O's_metals": "Ga at 1.91 Å (4 O), Ga at 1.93 Å (4 O)", "Bader_charge_e": 0.61}], "trapped_electrons": {"of_the_highest_filled_level": "In with 3 O has 31% (and gains 0.89 e)"}, "from_the_chosen_site_Å": 2.46, "film's_change": {"furthest_move": "O by 1.12 Å", "move_over_0.5_Å": "3 O", "bonds_broken": "2 In–O", "bonds_made": "1 In–O and 1 Zn–O"}, "atoms_within_3.5_Å_xyz": "H 0.00 0.00 0.00; O -0.06 -0.17 -0.96; O -0.08 1.28 1.70; Ga -1.75 0.44 -1.62; Ga 1.58 0.39 -1.82; Zn 1.83 1.55 1.10; O 2.59 0.47 -0.30; O -2.28 1.58 -0.23; O 1.85 -2.40 0.21; O -0.27 -1.59 2.61; Ga -1.56 2.39 1.50; Ga 1.26 -2.30 1.94; Zn -1.61 -0.11 2.88", "H's_wavenumbers_cm⁻¹": [3484, 1108, 598], "trapped_electrons'_Kohn–Sham_level_eV": {"r²SCAN": 0.17, "HSE06": -0.22, "DD-PBE0": -0.99, "HISS": -0.52, "HSE06, relaxed": -0.56}, "formation_energy_eV": {"r²SCAN": 1.29, "HSE06": 1.16, "DD-PBE0": 0.82, "HISS": 1.11, "HSE06, relaxed": 1.07}, "of_which_the_images'_correction_in_r²SCAN_eV": 0.06, "to_add_for_a_free_energy_eV": {"for its H, against 0.05 bar of H₂": {"100 °C": 0.44}}, "relaxed_at_+1,_in_r²SCAN_at_the_lower_cutoff": {"over_the_form_given_at_+1_eV": 1.2, "film's_furthest_atom_from_its_first_place_Å": 0.36}}], "level_(+1/−1)_from_the_conduction_edge_eV": {"r²SCAN": 1.32, "HSE06": 1.18, "DD-PBE0": 0.83, "HISS": 0.91, "HSE06, relaxed": 1.12}, "that_level_with_each_form_at_−1_eV": {"searched as H⁻ on metal": {"r²SCAN": 1.47, "HSE06": 1.28, "DD-PBE0": 0.88, "HISS": 0.91, "HSE06, relaxed": 1.24}, "searched as a hydroxyl beside two trapped electrons": {"r²SCAN": 1.32, "HSE06": 1.18, "DD-PBE0": 0.83, "HISS": 1.02, "HSE06, relaxed": 1.12}}, "stable_charge_at_the_conduction_edge,_before_any_hop": {"r²SCAN": "+1", "HSE06": "+1", "DD-PBE0": "+1", "HISS": "+1", "HSE06, relaxed": "+1"}, "those_methods_agree_on_it": true, "notes": ["At charge +1, it settled outside the places or the bonding that were searched, and the values are for where it went.", "In the first form at −1, the film doesn't go back once the defect is undone, but in r²SCAN stays 0.17 eV over where it began.", "In the second form at −1, in r²SCAN and HSE06, the highest filled level lies over the conduction edge or within 0.3 eV of it, so in a larger cell the band may take its electrons."], "note_on_the_runs": "A run of rough relaxations has up to four, with the time of all and the steps of the longest.", "run_times": ["rough r²SCAN relaxations of a search, in our DFT code, 33 runs (168 to 169 atoms): 52 to 657 s each on 8 vCPUs (AMD EPYC).", "relaxations with a learned potential, and not DFT, 2 runs (169 atoms): 5 to 7 s each on one shared H100.", "r²SCAN relaxation and single point, in our DFT code, 6 runs (168 to 169 atoms): 199 to 505 s each on 8 vCPUs (AMD EPYC, Intel Xeon).", "single points in HSE06, DD-PBE0, HISS, with the search for lower states, in our DFT code, 3 runs (168 to 169 atoms): 40 to 43 s each on one H200.", "HSE06 relaxation and single point, in our DFT code, 3 runs (168 to 169 atoms): 23 to 29 s each on one H200.", "r²SCAN force constants by finite differences, in our DFT code, 3 runs (169 atoms): 218 to 776 s each on 8 vCPUs (AMD EPYC, Intel Xeon).", "the molecule H₂ in each method, in our DFT code (2 atoms): 149 s on 8 vCPUs (AMD EPYC).", "rough r²SCAN relaxations of a search, in our DFT code, 26 runs (168 to 169 atoms): 104 to 3,017 s each on 4 vCPUs (AMD EPYC, Intel Xeon).", "single points in HSE06, DD-PBE0, HISS, with the search for lower states, in our DFT code (169 atoms): 47 s on one H100.", "HSE06 relaxation and single point, in our DFT code (169 atoms): 23 s on one H100.", "single points in r²SCAN, HSE06, DD-PBE0, HISS, with the search for lower states, in our DFT code (168 atoms): 142 s on one H200.", "single points in HSE06, with the search for lower states, in our DFT code (168 atoms): 34 s on one H200."]}